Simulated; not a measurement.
{"formula": "La2Pd2O5", "space_group": "P4_2/m", "property": "refractive index and optical absorption", "method": {"name": "r²SCAN by independent particles, moved to HSE06's gap, without excitons, local fields, phonons or spin–orbit coupling", "program": "dft", "known_error": "In our tests on 54 crystals with direct gaps over 1.2 eV, it missed the refractive index measured below the gap by 3% on average, while Abbe numbers were about a quarter too high, and absorption near the edge was often only half the measured."}, "notes": ["r²SCAN misplaces the f levels of La, so the transitions from or to them are unreliable.", "If this gap lies between the filled and the empty d levels of Pd, excitations within that shell can absorb light far below it.", "The onsets share the error of HSE06's gap. We have no test on such crystals, and in our tests on nine compounds of Pd, Pt or Ir without moments, none an oxide, fluoride or chloride, HSE06 missed the measured gap by 0.3 eV on average, either way.", "The remaining notes are on the crystal's structure and ground state.", "In our tests on compounds of Rh, Ir, Pd, Pt or Au with oxygen or a halogen, the gap in r²SCAN was typically 30 to 50% narrower than HSE06's, which may itself be too wide."], "values": {"refractive_index_at_long_wavelengths": 2.41, "electronic_permittivity": 5.83, "refractive_index_at_589_nm": 2.55, "refractive_index_at_589_nm_by_polarisation": {"across c": 2.45, "along c": 2.74}, "birefringence_at_long_wavelengths": 0.207, "birefringence_at_589_nm": 0.285, "abbe_number": 12, "onset_of_direct_absorption_at_1_per_μm_eV": 3.17, "onset_above_band_gap_eV": 0.3, "onset_of_direct_absorption_at_10_per_μm_eV": 3.38, "direct_absorption_at_589_nm_per_μm": 0, "efficiency_of_an_ideal_solar_cell_0.5_μm_thick_by_direct_absorption_percent": 3.2}, "structure": {"cell": {"a": 6.711, "c": 5.625}, "sites": [["La", "4j", 0.1079, 0.2632, 0], ["Pd", "4j", 0.4052, 0.6898, 0], ["O", "2e", 0, 0, 0.25], ["O", "8k", 0.2018, 0.5944, 0.2423]], "relaxed_in": "r²SCAN", "starting_structure": "a measured one from the Crystallography Open Database"}, "ground_state": {"method": "r²SCAN", "program": "dft", "energy_above_hull_meV_per_atom": 0, "magnetic_order": "none"}, "notes_on_the_results": {"notes": ["Every transition is moved up by 1.37 eV, which makes the least direct gap 2.97 eV, as in HSE06. The band gap in HSE06 is 2.87 eV, and without phonons nothing is absorbed between the two.", "The transition across r²SCAN's least direct gap, at Γ, is forbidden or nearly so: its Kane energy 2|p|²/m is under 0.01 eV. The first transition at that point whose mean Kane energy is 1 eV or more lies 1.88 eV higher.", "Some polarisation reaches 1 per μm at 3.07 eV, and at 3.24 eV all of them do, a spread of 0.17 eV. By axis, it is first reached at 3.24 eV across c and 3.07 eV along c.", "Up to 10 eV, the mean ε₂, smoothed, has peaks of 4.7 at 3.9 eV, 6.3 at 5.2 eV and 5.7 at 7.0 eV.", "Sunlight (AM1.5G) offers 2.6 mA/cm² above the band gap of 2.87 eV, of which a film 500 nm thick on a mirror, with no reflection at its front, absorbs 1.4. With only the radiative loss of a perfect absorber with that gap, a film's efficiency would be 3.2%."]}, "run_times": {"this_property": ["HSE06 single point with band energies (18 atoms, 54 k-points, bands at 2 k-points): 2.2 min on 16 vCPUs (AMD EPYC).", "r²SCAN single point with independent-particle optics, 2 runs (18 atoms, 72 k-points): 18 s (1 k-point for the optics, 94 empty bands) and 13 min (123 empty bands) on 4 vCPUs.", "Together these used 90 vCPU-minutes."]}}